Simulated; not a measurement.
{"property": "formation energy and charge levels of a defect in a 2D semiconductor or insulator", "host": "monolayer SnO (litharge type)", "formula": "SnO", "defect": "a vacancy on a site of O beside a vacancy on a site of O in the same plane of atoms", "symbol": "v_O–v_O", "series": ["Atoms on a site of O, beside a vacancy on a site of O in the same plane of atoms, in monolayer SnO, with what is put in changing", "Monolayers with a vacancy on the site of an anion beside a vacancy on the site of an anion in the same plane of atoms, with the host changing"], "method": "Plane-wave PAW DFT in our DFT code, on a free-standing monolayer that repeats only in its plane, with no symmetry and no vibrations. r²SCAN+rVV10 made 80 rough relaxations in a cell of 64 sites at one k-point, from different sites, remade bonds, random moves and net spins, and from the lowest neutral shapes among 120 relaxations in the learned potential PET-MAD and in another. r²SCAN+rVV10 relaxed the lowest few at each charge in the main cell of 100 sites at Γ, and HSE06, which has no dispersion here, relaxed the lowest few of those, and each charge's shape at the next. r²SCAN+rVV10 also tried HSE06's lowest. rev-vdW-DF2 relaxed only r²SCAN+rVV10's lowest, or failing that HSE06's. Each of these three functionals has its own lattice, which is held. Forces were brought under 0.025 eV/Å. The charges from −2 to +2 were tried. The screened hybrid is a single point on HSE06's structure. It is r²SCAN with a share of exact exchange that follows the sheet's calculated screening, from 21% at short range to 100% at long range. Spin–orbit coupling is only in the values that name it, which are single points with any moment along the normal. Each listed charge's lowest state in the main cell was tested by our DFT code's search for lower electronic states. A charged cell is corrected to a lone defect by our own form of the dielectric-slab correction (after Komsa and others, Phys. Rev. X 4, 031044), with r²SCAN+rVV10's static polarisabilities and the far atoms' potentials.", "lab_check_and_known_error": "This kind missed its lab check for levels, sites and ionisation energies, and passed it for the type of doping. The levels were measured by tunnelling in Mo and W dichalcogenides on substrates, while these sheets are free, and are themselves uncertain by 0.1 to 0.35 eV. With spin–orbit shifts added, HSE06's one-electron levels missed 21 measured depths by 0.30 eV on average (14% of the gap, against a mark of 10%), mostly by being shallower, and ordered 87% of clearly different pairs rightly. Its charge transition levels missed 12 by 0.29 eV (15%), the screened hybrid's by 0.27 (14%), and both ordered only 55% rightly. HSE06 had the measured type of doping in 24 of 26 cases, and the site, shape or spin in 10 of 14, some of them measured on thicker crystals, and two hosts' ionisation energies missed by 3% on average. Before doubtful measurements were set aside those were 25 of 29, 10 of 15 and, for three hosts, 6%. No formation energy was checked against a measurement. In r²SCAN+rVV10, and mostly in Mo and W dichalcogenides, a cell about twice as large moved formation energies and levels by 0.02 eV on average (under 1% of the mean energy or gap), though a shallow carrier's can move by 0.2. In that functional VASP repeated 49 formation energies to 0.02 eV on average (0.7% of their mean size), and 99 levels to under 0.01 eV (0.3% of the gap). In 59 cases from across this kind, a search with three times the starts found an HSE06 state that was over 0.1 eV lower (4% of a typical gap) at 10 of 195 charges, by up to 0.85 eV, though at none in a Mo or W dichalcogenide.", "definitions": "A defect counts as named while its guests stay near their sites and no other atom leaves its own by most of a bond. Other defects of the same atoms, such as swaps, weren't searched in full. Charge transition levels are thermodynamic, between the lowest shapes and spins found at each charge, and include the weakly screened energy of charging a sheet in vacuum. Of the band gaps, only the screened hybrid's and G₀W₀'s have that energy too, so a level just beyond another method's edge (a negative depth) can be inside a free sheet's gap. The screened hybrid's depths can be a few tenths of an eV too large, as its gap is mostly wider than G₀W₀'s and lacks spin–orbit coupling. A substrate or a dielectric would narrow the gap, and make donors and acceptors shallower. A carrier spreads over the cell if its mean weight on the outer half of the atoms is over 60% of that on all. A charge that is only such a carrier isn't counted, and a method that doesn't hold a charge has no value for its levels. A defect that is positive at mid-gap acts as a donor, and one that is negative as an acceptor, while a neutral one may still be a deep trap. There two charges are given where a level lies within 0.1 eV, and a neutral defect's spread carrier counts as given up. The screening length is 2π times the in-plane polarisability. One-electron levels are Kohn–Sham eigenvalues above that method's valence band, aligned by the far atoms with no charge correction. They're among the ten bands on either side of the last filled one, less those that spread over the cell. Without spin or spin–orbit coupling each holds two electrons. HSE06's solid reservoirs have r²SCAN+rVV10's cells, which are scaled to its own minimum unless they hold layers, chains or molecules. In a limit that is rich in one of the host's elements, the monolayer sets the other's, and no further compound is considered. A method in which the monolayer is unstable against its elements has no such limits. Heights count from the bent sheet, and nearest atoms are in Å from the defect's middle, with z along the normal. Moments are Hirshfeld's. A small v is a vacancy.", "notes": ["The defects' structures include a slight distortion of the whole sheet.", "v_O–v_O(+2) fits the model of its charge poorly, so its correction is less sure.", "v_O–v_O(-1) is counted, in r²SCAN+rVV10 and the runs that start from it, with another shape. There: A site of O is empty, and around it O–Sn is 2.12 (×2), 2.19 (×2), 2.45 and 3.38 Å, against 2.21 Å in the perfect sheet. A site of O is empty, and around it O–Sn is 2.12 (×2), 2.19 (×2), 2.40 and 3.34 Å, against 2.21 Å in the perfect sheet. The two sites are 2.66 Å apart, in one plane of atoms. Of the host's atoms, these have drawn together: Sn–Sn from 3.55 to 3.01 Å. Of the host's atoms, these have drawn apart: O–Sn from 2.21 to 3.34 Å and O–Sn from 2.21 to 3.38 Å. The sheet bends by 0.2 Å across the cell.", "The charge +3 wasn't tried, and may be stable too.", "The charge -3 wasn't tried, and may be stable too."], "host_values": {"lattice_constants_Å": {"HSE06": [3.778], "r²SCAN+rVV10": [3.755], "rev-vdW-DF2": [3.815]}, "bonds_in_HSE06_Å": {"Sn–O": [2.22]}, "band_gap_eV": {"HSE06": 3.99, "screened hybrid": 5.62, "r²SCAN+rVV10": 3.42, "rev-vdW-DF2": 3.05, "r²SCAN+rVV10 with spin–orbit coupling": 3.41, "G₀W₀ from r²SCAN, on HSE06's structure": 5.5}, "valence_band_from_the_vacuum_eV": {"HSE06": -6.1, "screened hybrid": -7.05, "r²SCAN+rVV10": -5.85, "rev-vdW-DF2": -5.58, "r²SCAN+rVV10 with spin–orbit coupling": -5.86}, "static_screening_length_in_r²SCAN+rVV10_Å": 35.6, "carriers_trapped_by_the_perfect_sheet": {"about": "In the same cells and methods, the sheet with no defect was searched for a pair of holes or of electrons that traps itself, from joined atoms and broken bonds, and in HSE06 for a single carrier, from a few distortions. A positive depth means that they are lower trapped than in the band, and a negative one that the state is metastable. No barrier to trapping was calculated, and none of this was checked against a measurement.", "states": [{"carriers": "an electron", "structure_in_HSE06": "Of the host's atoms, these have drawn apart: O–Sn from 2.22 to 3.40 Å (×2). The sheet bends by 0.2 Å across the cell. The largest moment is 0.62 μB, on Sn.", "transition": "(0/-1)", "below_the_conduction_band_eV": {"HSE06": 0.28, "screened hybrid": 0.99}}, {"carriers": "two electrons", "structure_in_HSE06": "Of the host's atoms, these have drawn together: Sn–Sn from 3.78 to 2.96 Å. Of the host's atoms, these have drawn apart: O–Sn from 2.22 to 3.37 Å (×2) and O–Sn from 2.22 to 3.41 Å (×2). The sheet bends by 0.2 Å across the cell.", "transition": "(0/-2)", "below_the_conduction_band_eV": {"HSE06": 0.14, "screened hybrid": 0.84, "r²SCAN+rVV10": -0.21}}, {"carriers": "a hole", "structure_in_HSE06": "No bond is made or broken. The largest moment is 0.52 μB, on Sn.", "transition": "(+1/0)", "above_the_valence_band_eV": {"HSE06": 0.01, "screened hybrid": 0.78}}, {"carriers": "two holes", "structure_in_HSE06": "One O lies 0.25 Å from the sheet's middle plane, with 1 O at 1.45 Å and 2 Sn at 2.18 and 2.20 Å. A site of O is empty, and around it Sn–Sn is 3.74, 3.85, 3.89, 4.02, 4.16 and 4.33 Å, against 3.54 and 3.78 Å in the perfect sheet. Of the host's atoms, these have drawn apart: O–Sn from 2.22 to 2.68 Å and O–Sn from 2.22 to 2.90 Å. The sheet bends by 0.3 Å across the cell.", "transition": "(+2/0)", "above_the_valence_band_eV": {"HSE06": -1.02, "screened hybrid": -0.39, "r²SCAN+rVV10": -1.55}}]}, "formation_energy_eV_per_formula_unit": {"HSE06": -2.35, "r²SCAN+rVV10": -2.63, "rev-vdW-DF2": -2.62}}, "formation_energy_when_neutral_eV": {"from O₂ gas": {"HSE06": 7.6, "r²SCAN+rVV10": 8.34, "rev-vdW-DF2": 7.79}, "Sn-rich": {"HSE06": 2.89, "r²SCAN+rVV10": 3.08, "rev-vdW-DF2": 2.54}, "O-rich": {"HSE06": 7.6, "r²SCAN+rVV10": 8.34, "rev-vdW-DF2": 7.79}}, "energy_to_part_it_into_its_two_neutral_defects_eV": {"HSE06": 0.58, "r²SCAN+rVV10": 0.58, "rev-vdW-DF2": 0.44}, "charge_with_the_Fermi_level_at_mid_gap": {"HSE06": "0", "screened hybrid": "0", "r²SCAN+rVV10": "0", "rev-vdW-DF2": "0"}, "charges_stable_within_the_gap": {"HSE06": [2, 1, 0, -1, -2], "screened hybrid": [2, 1, 0, -1, -2]}, "charge_transition_levels": [{"transition": "(+2/+1)", "from_the_vacuum_eV": {"HSE06": -4.88, "screened hybrid": -5.05, "r²SCAN+rVV10": -5.08, "rev-vdW-DF2": -4.9, "r²SCAN+rVV10 with spin–orbit coupling": -5.1}, "above_the_valence_band_eV": {"HSE06": 1.22, "screened hybrid": 2.0, "r²SCAN+rVV10": 0.77, "rev-vdW-DF2": 0.69, "r²SCAN+rVV10 with spin–orbit coupling": 0.76}, "below_the_conduction_band_eV": {"HSE06": 2.78, "screened hybrid": 3.62, "r²SCAN+rVV10": 2.65, "rev-vdW-DF2": 2.36, "r²SCAN+rVV10 with spin–orbit coupling": 2.64}}, {"transition": "(+1/0)", "from_the_vacuum_eV": {"HSE06": -4.58, "screened hybrid": -4.71, "r²SCAN+rVV10": -4.66, "rev-vdW-DF2": -4.52, "r²SCAN+rVV10 with spin–orbit coupling": -4.68}, "above_the_valence_band_eV": {"HSE06": 1.52, "screened hybrid": 2.34, "r²SCAN+rVV10": 1.19, "rev-vdW-DF2": 1.06, "r²SCAN+rVV10 with spin–orbit coupling": 1.18}, "below_the_conduction_band_eV": {"HSE06": 2.47, "screened hybrid": 3.28, "r²SCAN+rVV10": 2.23, "rev-vdW-DF2": 1.99, "r²SCAN+rVV10 with spin–orbit coupling": 2.23}}, {"transition": "(0/-1)", "caution": "Some of these results are doubtful; see the notes after them.", "from_the_vacuum_eV": {"HSE06": -3.31, "screened hybrid": -3.48, "r²SCAN+rVV10": -3.31, "rev-vdW-DF2": -3.11, "r²SCAN+rVV10 with spin–orbit coupling": -3.33}, "above_the_valence_band_eV": {"HSE06": 2.79, "screened hybrid": 3.58, "r²SCAN+rVV10": 2.55, "rev-vdW-DF2": 2.47, "r²SCAN+rVV10 with spin–orbit coupling": 2.53}, "below_the_conduction_band_eV": {"HSE06": 1.2, "screened hybrid": 2.04, "r²SCAN+rVV10": 0.87, "rev-vdW-DF2": 0.58, "r²SCAN+rVV10 with spin–orbit coupling": 0.87}, "notes_on_the_results": {"caution": ["At the charge -1, r²SCAN+rVV10 has another shape or spin than HSE06, and rev-vdW-DF2 starts from that."]}}, {"transition": "(-1/-2)", "caution": "Some of these results are doubtful; see the notes after them.", "from_the_vacuum_eV": {"HSE06": -2.81, "screened hybrid": -2.88, "r²SCAN+rVV10": -2.83, "rev-vdW-DF2": -2.73, "r²SCAN+rVV10 with spin–orbit coupling": -2.85}, "above_the_valence_band_eV": {"HSE06": 3.29, "screened hybrid": 4.18, "r²SCAN+rVV10": 3.03, "rev-vdW-DF2": 2.85, "r²SCAN+rVV10 with spin–orbit coupling": 3.01}, "below_the_conduction_band_eV": {"HSE06": 0.7, "screened hybrid": 1.44, "r²SCAN+rVV10": 0.39, "rev-vdW-DF2": 0.2, "r²SCAN+rVV10 with spin–orbit coupling": 0.39}, "notes_on_the_results": {"caution": ["At the charge -1, r²SCAN+rVV10 has another shape or spin than HSE06, and rev-vdW-DF2 starts from that."]}}], "agreement_of_the_methods": "HSE06, r²SCAN+rVV10 and rev-vdW-DF2 agree on the sign of the formation energy from the elements, and span 0.74 eV, or 9% of the largest. HSE06, screened hybrid, r²SCAN+rVV10 and rev-vdW-DF2 agree on its charge at mid-gap. From the vacuum, the 4 functionals' (+2/+1) levels span 0.20 eV, or 5% of HSE06's gap. From the vacuum, the 4 functionals' (+1/0) levels span 0.19 eV, or 5% of HSE06's gap. From the vacuum, the 4 functionals' (0/-1) levels span 0.37 eV, or 9% of HSE06's gap. From the vacuum, the 4 functionals' (-1/-2) levels span 0.15 eV, or 4% of HSE06's gap.", "states": [{"charge": 2, "method": "HSE06", "net_spin_μB": 0, "structure": "A site of O is empty, and around it Sn–Sn is 3.31, 3.60, 3.72 (×2) and 3.87 (×2) Å, against 3.54 and 3.78 Å in the perfect sheet. A site of O is empty, and around it Sn–Sn is 3.31, 3.63, 3.71 (×2) and 3.87 (×2) Å, against 3.54 and 3.78 Å in the perfect sheet. The two sites are 2.66 Å apart, in one plane of atoms. Of the host's atoms, these have drawn apart: O–Sn from 2.22 to 2.71 Å and O–Sn from 2.22 to 2.72 Å. The sheet bends by 0.2 Å across the cell.", "one_electron_levels_in_the_gap_eV": {"HSE06": ["1.42: filled, 84% on Sn, 16% on O", "2.92: empty, 71% on Sn, 29% on O", "3.21: empty, 75% on Sn, 25% on O", "3.42: empty, 76% on Sn, 24% on O", "3.76: empty, 71% on Sn, 29% on O", "3.89 (×2): empty, 70% on Sn, 30% on O"], "r²SCAN+rVV10 with spin–orbit coupling": ["1.22 (×2): filled", "2.31 (×2): empty", "2.57 (×2): empty", "2.74 (×2): empty", "3.15 (×2): empty", "3.29 (×4): empty"]}, "charge_correction_eV": 2.87, "nearest_atoms": ["Sn -0.80 -0.95 1.08", "Sn 0.83 0.94 -1.09", "O -2.63 2.34 0.13", "O 2.65 -2.35 -0.12", "Sn -2.88 0.81 -1.27", "O 0.59 2.72 0.14", "O -0.58 -2.73 -0.14", "Sn 2.90 -0.83 1.30", "Sn 1.09 -2.89 -1.44", "Sn -1.07 2.89 1.44", "O 2.69 0.91 0.07", "O -2.68 -0.93 -0.03"]}, {"charge": 1, "method": "HSE06", "net_spin_μB": 1, "structure": "A site of O is empty, and around it Sn–Sn is 3.20, 3.31, 3.46, 3.48, 3.61 and 3.73 Å, against 3.54 and 3.78 Å in the perfect sheet. A site of O is empty, and around it Sn–Sn is 3.20, 3.67 (×2), 3.72, 3.76 and 3.81 Å, against 3.54 and 3.78 Å in the perfect sheet. The two sites are 2.66 Å apart, in one plane of atoms. The sheet bends by 0.1 Å across the cell.", "largest_moments_μB": ["Sn 0.21", "Sn 0.20", "Sn 0.12", "Sn 0.11", "Sn 0.06"], "one_electron_levels_in_the_gap_eV": {"HSE06": ["1.12: up, filled, 84% on Sn, 16% on O", "1.62: up, filled, 76% on Sn, 24% on O", "3.14: up, empty, 77% on Sn, 23% on O", "3.29: up, empty, 74% on Sn, 26% on O", "3.63: up, empty, 73% on Sn, 27% on O", "3.92: up, empty, 71% on Sn, 29% on O", "1.32: down, filled, 85% on Sn, 15% on O", "2.53: down, empty, 76% on Sn, 24% on O", "3.33: down, empty, 75% on Sn, 25% on O", "3.43: down, empty, 74% on Sn, 26% on O", "3.76: down, empty, 73% on Sn, 27% on O"], "r²SCAN+rVV10 with spin–orbit coupling": ["0.95: filled", "1.12: filled", "1.37: filled", "2.00: empty", "2.54: empty", "2.71 (×2): empty", "2.84: empty", "3.09: empty", "3.16: empty", "3.35 (×2): empty"]}, "charge_correction_eV": 0.73, "nearest_atoms": ["Sn 0.65 0.84 -1.19", "Sn -0.94 -0.85 1.01", "Sn -2.81 0.89 -1.09", "O 2.56 -2.46 -0.09", "Sn 2.78 -0.86 1.25", "Sn -1.11 2.87 1.22", "O 0.57 2.70 -0.07", "Sn 0.94 -2.90 -1.38", "O 2.56 0.82 -0.06", "O -0.78 -2.86 -0.13", "O -2.86 2.92 -0.06", "O -2.87 -1.13 -0.08"], "next_states_found": [{"higher_by_eV": {"HSE06": 0.02}, "net_spin_μB": 1, "structure": "A site of O is empty, and around it Sn–Sn is 3.13, 3.18, 3.44, 3.48 (×2) and 3.57 Å, against 3.54 and 3.78 Å in the perfect sheet. A site of O is empty, and around it Sn–Sn is 3.13, 3.75, 3.80, 3.85 (×2) and 3.90 Å, against 3.54 and 3.78 Å in the perfect sheet. The two sites are 2.66 Å apart, in one plane of atoms. Of the host's atoms, these have drawn together: Sn–Sn from 3.54 to 3.13 Å and Sn–Sn from 3.54 to 3.18 Å. Of the host's atoms, these have drawn apart: O–Sn from 2.22 to 2.91 Å."}, {"higher_by_eV": {"HSE06": 0.05}, "net_spin_μB": 1, "structure": "A site of O is empty, and around it Sn–Sn is 3.17, 3.56, 3.58, 3.61, 3.63 and 3.68 Å, against 3.54 and 3.78 Å in the perfect sheet. A site of O is empty, and around it Sn–Sn is 3.17, 3.56, 3.58, 3.61, 3.63 and 3.68 Å, against 3.54 and 3.78 Å in the perfect sheet. The two sites are 2.66 Å apart, in one plane of atoms. Of the host's atoms, these have drawn together: Sn–Sn from 3.54 to 3.17 Å."}]}, {"charge": 0, "method": "HSE06", "net_spin_μB": 0, "structure": "A site of O is empty, and around it Sn–Sn is 3.05 (×2), 3.28, 3.43, 3.52 and 3.72 Å, against 3.54 and 3.78 Å in the perfect sheet. A site of O is empty, and around it Sn–Sn is 3.06, 3.67, 3.71, 3.74 and 3.79 (×2) Å, against 3.54 and 3.78 Å in the perfect sheet. The two sites are 2.66 Å apart, in one plane of atoms. Of the host's atoms, these have drawn together: Sn–Sn from 3.54 to 3.05 Å and Sn–Sn from 3.54 to 3.06 Å. Of the host's atoms, these have drawn apart: O–Sn from 2.22 to 3.15 Å. The sheet bends by 0.1 Å across the cell.", "one_electron_levels_in_the_gap_eV": {"HSE06": ["0.07: filled, 60% on Sn, 40% on O", "1.21: filled, 84% on Sn, 16% on O", "1.50: filled, 84% on Sn, 16% on O", "3.30 (×2): empty, 76% on Sn, 24% on O", "3.73: empty, 73% on Sn, 27% on O", "3.96: empty, 71% on Sn, 29% on O"], "r²SCAN+rVV10 with spin–orbit coupling": ["0.10 (×2): filled", "0.94 (×2): filled", "1.23 (×2): filled", "2.70 (×2): empty", "2.80 (×2): empty", "3.09 (×2): empty"]}, "nearest_atoms": ["Sn -0.93 -0.28 0.93", "Sn -2.76 1.04 -1.12", "Sn 0.75 0.94 -1.31", "Sn 2.68 -0.83 1.32", "O 2.49 -2.51 0.10", "Sn 0.84 -2.85 -1.23", "Sn -1.11 2.99 1.17", "O 2.57 0.81 -0.07", "O 0.66 2.79 -0.10", "O -2.78 -1.03 -0.19", "O -2.88 3.12 -0.10", "O -0.95 -3.22 -0.21"]}, {"charge": -1, "method": "HSE06", "net_spin_μB": 1, "structure": "One Sn lies 0.06 Å outwards and 0.92 Å sideways from a site of Sn, with 3 Sn at 3.02, 3.04 and 3.12 Å. From it, that site's other neighbours are 2 O at 3.37 and 3.56 Å. One O lies 0.63 Å along the normal and 0.66 Å sideways from a site of O, with 3 Sn at 2.07, 2.09 and 2.13 Å. From it, that site's other neighbours are 1 Sn at 3.05 Å. A site of O is empty, and around it Sn–Sn is 3.58, 3.76 and 3.88 Å, against 3.54 and 3.78 Å in the perfect sheet. A site of O is empty, and around it Sn–Sn is 3.49, 3.56 and 3.60 Å, against 3.54 and 3.78 Å in the perfect sheet. Of the host's atoms, these have drawn apart: O–Sn from 2.22 to 2.77 Å and O–Sn from 2.22 to 2.82 Å. The sheet bends by 0.2 Å across the cell.", "largest_moments_μB": ["Sn 0.39", "Sn 0.24", "Sn 0.10"], "Bader_charges_e": ["Sn -0.40", "O -1.35"], "one_electron_levels_in_the_gap_eV": {"HSE06": ["1.04: up, filled, 84% on Sn, 16% on O", "1.29: up, filled, 86% on Sn, 14% on O", "1.58: up, filled, 83% on Sn, 17% on O", "3.38: up, empty, 77% on Sn, 23% on O", "3.68: up, empty, 75% on Sn, 25% on O", "3.80: up, empty, 72% on Sn, 28% on O", "1.28: down, filled, 85% on Sn, 15% on O", "1.40: down, filled, 87% on Sn, 13% on O", "2.62: down, empty, 81% on Sn, 19% on O", "3.44: down, empty, 76% on Sn, 24% on O", "3.72: down, empty, 75% on Sn, 25% on O", "3.84: down, empty, 73% on Sn, 27% on O"], "r²SCAN+rVV10 with spin–orbit coupling": ["0.03 (×2): filled", "0.15 (×2): filled", "0.95: filled", "1.10: filled", "1.21: filled", "1.30: filled", "1.61: filled", "2.36: empty", "2.89: empty", "2.94: empty", "3.11: empty", "3.16: empty", "3.33: empty"]}, "charge_correction_eV": 0.69, "nearest_atoms": ["Sn 1.31 0.15 1.11", "O -4.02 -1.93 0.56", "O -1.02 3.28 0.10", "Sn -3.49 -0.02 1.15", "Sn -5.35 -1.92 -1.05", "Sn 2.27 -1.82 -1.11", "Sn 0.70 3.46 1.30", "Sn 2.48 1.67 -1.23", "Sn -3.61 -3.91 1.24", "Sn -1.71 -2.02 -1.42", "Sn -1.40 1.60 -1.21", "O -1.92 -3.66 -0.02", "O -1.95 -0.22 -0.26", "Sn 4.34 -0.06 1.26", "O -5.42 -3.98 -0.14", "O 2.38 3.55 -0.14", "O -5.34 0.28 -0.03", "O 4.40 1.61 -0.16", "O 4.59 -1.89 0.16", "O 0.24 -2.39 -0.83", "O -7.16 -1.86 0.09", "Sn 0.26 -3.48 0.98"], "next_states_found": [{"higher_by_eV": {"HSE06": 0.07}, "net_spin_μB": 1, "structure": "A site of O is empty, and around it Sn–Sn is 3.02, 3.30, 3.35, 3.54 and 3.66 (×2) Å, against 3.54 and 3.78 Å in the perfect sheet. A site of O is empty, and around it Sn–Sn is 3.02, 3.25, 3.32, 3.52 and 3.66 (×2) Å, against 3.54 and 3.78 Å in the perfect sheet. The two sites are 2.66 Å apart, in one plane of atoms. Of the host's atoms, these have drawn together: Sn–Sn from 3.54 to 3.02 Å. Of the host's atoms, these have drawn apart: O–Sn from 2.22 to 3.41 Å and O–Sn from 2.22 to 3.43 Å. The sheet bends by 0.2 Å across the cell."}, {"higher_by_eV": {"HSE06": 0.27}, "net_spin_μB": 1, "structure": "A site of O is empty, and around it Sn–Sn is 3.00, 3.09, 3.15, 3.34, 3.56 and 4.21 Å, against 3.54 and 3.78 Å in the perfect sheet. A site of O is empty, and around it Sn–Sn is 3.00, 3.21, 3.56, 3.59, 3.75 and 3.93 Å, against 3.54 and 3.78 Å in the perfect sheet. The two sites are 2.66 Å apart, in one plane of atoms. Of the host's atoms, these have drawn together: Sn–Sn from 3.54 to 3.00 Å, Sn–Sn from 3.54 to 3.09 Å and Sn–Sn from 3.78 to 3.15 Å. Of the host's atoms, these have drawn apart: O–Sn from 2.22 to 3.00 Å, O–Sn from 2.22 to 3.20 Å and O–Sn from 2.22 to 3.34 Å."}]}, {"charge": -2, "method": "HSE06", "net_spin_μB": 0, "structure": "One Sn lies 0.15 Å inwards and 1.00 Å sideways from a site of Sn, with 4 Sn at 2.99 (×2), 3.01 and 3.09 Å. From it, that site's other neighbours are 1 O at 3.71 Å. One O lies 0.96 Å along the normal and 0.66 Å sideways from a site of O, with 3 Sn at 2.06, 2.11 and 2.13 Å. One O lies 0.72 Å along the normal and 0.76 Å sideways from a site of O, with 3 Sn at 2.06, 2.08 and 2.12 Å. From it, that site's other neighbours are 1 Sn at 3.22 Å. A site of O is empty, and around it Sn–Sn is 3.51, 3.56 and 3.91 Å, against 3.54 and 3.78 Å in the perfect sheet. A site of O is empty, and around it Sn–Sn is 3.51, 3.67 and 3.98 Å, against 3.54 and 3.78 Å in the perfect sheet. Of the host's atoms, these have drawn apart: O–Sn from 2.22 to 2.73 Å, O–Sn from 2.22 to 2.76 Å, O–Sn from 2.22 to 2.91 Å and O–Sn from 2.22 to 3.08 Å. The sheet bends by 0.2 Å across the cell.", "Bader_charges_e": ["Sn -0.60", "O -1.34", "O -1.35"], "one_electron_levels_in_the_gap_eV": {"HSE06": ["0.10: filled, 60% on Sn, 40% on O", "1.19: filled, 84% on Sn, 16% on O", "1.46: filled, 87% on Sn, 13% on O", "1.77: filled, 85% on Sn, 15% on O", "3.45: empty, 78% on Sn, 22% on O", "3.71 (×2): empty, 76% on Sn, 24% on O", "3.89: empty, 73% on Sn, 27% on O"], "r²SCAN+rVV10 with spin–orbit coupling": ["0.04 (×4): filled", "0.15 (×2): filled", "0.97 (×2): filled", "1.37 (×2): filled", "1.64 (×2): filled", "2.98 (×2): empty", "3.12 (×2): empty", "3.25 (×2): empty"]}, "charge_correction_eV": 2.84, "nearest_atoms": ["Sn 0.93 1.70 0.92", "O -1.73 0.45 -1.09", "O -1.14 -3.82 0.66", "Sn -2.60 0.55 0.83", "Sn 3.93 1.06 1.32", "O 4.02 -0.69 0.12", "Sn -1.27 -1.50 -1.57", "Sn 0.75 -3.17 1.14", "Sn -1.10 -5.07 -1.00", "O 0.48 -1.74 -0.37", "Sn -3.13 -3.32 1.20", "Sn -0.96 2.42 -1.31", "Sn 2.32 -1.06 -1.20", "Sn 2.51 2.92 -1.30", "O -2.85 -1.70 -0.13", "Sn 0.87 4.64 1.34", "O -2.76 2.67 -0.08", "O -3.20 -5.13 -0.14", "O 4.35 2.69 -0.15", "O 1.09 -5.04 0.01", "O 2.52 4.80 -0.18", "O -0.97 4.92 0.18", "O -4.59 0.55 -0.04", "O -1.05 -6.88 0.11"], "next_states_found": [{"higher_by_eV": {"HSE06": 0.02}, "net_spin_μB": 0, "structure": "One Sn lies 0.29 Å inwards and 0.85 Å sideways from a site of Sn, with 5 Sn at 2.97, 3.02, 3.05, 3.25 and 3.33 Å. One O lies 1.01 Å along the normal and 0.71 Å sideways from a site of O, with 3 Sn at 2.07 and 2.12 (×2) Å. One O lies 0.42 Å along the normal and 0.80 Å sideways from a site of O, with 3 Sn at 2.10 (×2) and 2.17 Å. One O lies 0.81 Å along the normal and 0.80 Å sideways from a site of O, with 3 Sn at 2.08 (×2) and 2.10 Å. From it, that site's other neighbours are 1 Sn at 3.39 Å. A site of O is empty, and around it Sn–Sn is 3.62, 3.73 and 3.88 Å, against 3.54 and 3.78 Å in the perfect sheet. A site of O is empty, and around it Sn–Sn is 3.54, 3.57 and 3.84 Å, against 3.54 and 3.78 Å in the perfect sheet. Of the host's atoms, these have drawn apart: O–Sn from 2.22 to 2.88 Å and O–Sn from 2.22 to 3.11 Å. The sheet bends by 0.2 Å across the cell."}]}], "lowest_neutral_shapes_of_the_search": [{"method": "r²SCAN+rVV10, roughly, in the small cell", "above_the_lowest_eV": 0.0, "net_spin_μB": 0, "structure": "One O lies 0.74 Å along the normal and 0.60 Å sideways from a site of O, with 3 Sn at 2.09 (×2) and 2.12 Å. From it, that site's other neighbours are 3 O at 2.58, 2.60 and 2.88 Å and 1 Sn at 3.28 Å. A site of O is empty, and around it O–Sn is 2.14, 2.16, 2.20, 2.26 (×2) and 2.29 Å, against 2.21 Å in the perfect sheet. A site of O is empty, and around it O–Sn is 2.09, 2.14, 2.18 and 2.42 Å, against 2.21 Å in the perfect sheet. Of the host's atoms, these have drawn together: Sn–Sn from 3.55 to 3.09 Å and Sn–Sn from 3.55 to 3.11 Å. The sheet bends by 0.2 Å across the cell."}, {"method": "r²SCAN+rVV10, roughly, in the small cell", "above_the_lowest_eV": 0.03, "net_spin_μB": 0, "structure": "A site of O is empty, and around it O–Sn is 2.17, 2.19, 2.22, 2.26 (×2) and 2.29 Å, against 2.21 Å in the perfect sheet. A site of O is empty, and around it O–Sn is 2.09, 2.11, 2.15, 2.20 (×2) and 3.05 Å, against 2.21 Å in the perfect sheet. The two sites are 2.66 Å apart, in one plane of atoms. Of the host's atoms, these have drawn together: Sn–Sn from 3.55 to 3.04 Å and Sn–Sn from 3.55 to 3.08 Å. Of the host's atoms, these have drawn apart: O–Sn from 2.21 to 3.05 Å. The sheet bends by 0.2 Å across the cell."}], "run_times": ["r²SCAN+rVV10 single point in our DFT code (64 atoms): 26 s on 4 vCPUs (AMD EPYC).", "r²SCAN+rVV10 rough relaxations of the search, up to eight in turn, in our DFT code, 17 runs (62 atoms): 96 to 1,612 s each on 4 vCPUs (AMD EPYC, Intel Xeon).", "relaxations with a learned potential, and not DFT (62 atoms): 14 s on one shared H100.", "relaxations with the learned potential PET-MAD, and not DFT (62 atoms): 97 s on 16 vCPUs (Intel Xeon).", "r²SCAN+rVV10 single point in our DFT code, 7 runs (98 to 100 atoms): 32 to 173 s each on 16 vCPUs (AMD EPYC, Intel Xeon).", "r²SCAN+rVV10 relaxation in our DFT code, 12 runs (98 atoms): 52 to 438 s each on 16 vCPUs (AMD EPYC, Intel Xeon, Intel Xeon 6975P-C).", "HSE06 single point in our DFT code (100 atoms): 16 s on one H200.", "HSE06 relaxation in our DFT code, 9 runs (98 atoms): 113 to 1,061 s each on 16 vCPUs (AMD EPYC, AMD EPYC 9R45, Intel Xeon).", "HSE06 relaxation in our DFT code, 12 runs (98 atoms): 14 to 25 s each on one H100.", "HSE06 search for a lower electronic state in our DFT code, 8 runs (98 atoms): 30 to 43 s each on one H100.", "r²SCAN+rVV10 search for a lower electronic state in our DFT code, 7 runs (98 atoms): 178 to 419 s each on 16 vCPUs (AMD EPYC, Intel Xeon).", "screened hybrid single point in our DFT code (100 atoms): 31 s on one H200.", "screened hybrid single point with a search for a lower electronic state in our DFT code, 5 runs (98 atoms): 42 to 102 s each on one H100.", "rev-vdW-DF2 single point in our DFT code (100 atoms): 28 s on 16 vCPUs (AMD EPYC).", "rev-vdW-DF2 relaxation with a search for a lower electronic state in our DFT code, 5 runs (98 atoms): 75 to 451 s each on 16 vCPUs (Intel Xeon).", "r²SCAN+rVV10 spin–orbit single point in our DFT code (100 atoms): 14 s on one H100.", "r²SCAN+rVV10 spin–orbit single point with a search for a lower electronic state in our DFT code, 5 runs (98 atoms): 11 to 26 s each on one H100."]}